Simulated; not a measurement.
{"formula": "TaV2Ga", "space_group": "P4/mmm", "property": "relaxed structure and formation energy", "method": {"name": "r²SCAN", "program": "dft", "known_error": "On magnetic metals in our tests, it missed measured formation enthalpies by 0.08 eV per atom and volumes by 2% on average. Its competing phases and elements may have used any of our builds. Put on one zero, their energies agreed within 0.13 meV per atom in nine of ten, but about one magnetic run in fifty ended in another state."}, "notes": ["A learned potential took the relaxation's first steps, and DFT finished it. No distortion of lower symmetry was looked for, except any that an order of spins or orbitals brings, so the crystal may be unstable against one.", "The values with spin–orbit coupling rest on a further run, with no atom moved and the spins started along c. All the others leave it out.", "The hull is built from a list of measured and predicted phases of these elements, in the same method. Most of those were relaxed by a learned potential and then loosely by DFT, which in a few left the potential's cell as it was.", "In our tests the cohesive energies of 22 transition metals missed by 0.4 eV per atom on average, and a compound carries its elements' errors in proportion.", "The states at the Fermi level are averaged over about 0.1 eV.", "The formation energy is relative to bcc Ta, bcc V and α-Ga.", "Our list of phases has no other structure of this formula, so none was compared.", "r²SCAN can give a metal moments that are too large, or that the real one lacks, and can choose the wrong order.", "r²SCAN's large moments on V made several metals' volumes over 5% too large in our tests."], "structure": {"cell": {"a": 4.271, "c": 3.327}, "sites": [["Ta", "1a", 0, 0, 0], ["V", "2e", 0, 0.5, 0.5], ["Ga", "1c", 0.5, 0.5, 0]], "relaxed_in": "r²SCAN", "before_relaxation": {"source": "a calculated one from the Alexandria database", "space_group": "P4/mmm", "cell": {"a": 4.211, "c": 3.364}, "sites": [["Ta", "1a", 0, 0, 0], ["V", "2e", 0, 0.5, 0.5], ["Ga", "1c", 0.5, 0.5, 0]]}}, "values": {"formation_energy_eV_per_atom": -0.236, "energy_above_hull_meV_per_atom": 42, "cohesive_energy_eV_per_atom": 5.27, "band_gap_eV": 0.0, "states_at_fermi_level_per_eV_per_atom": 0.3, "unenhanced_sommerfeld_coefficient_mJ_per_K2_per_mol_of_atoms": 0.71, "density_g_per_cm3": 9.65, "volume_Å3_per_atom": 15.17, "magnetic_order": "antiferromagnetic", "kind_of_order_is_decided_in_this_method": true, "net_moment_μB_per_formula_unit": 0.0, "formation_energy_with_spin_orbit_eV_per_atom": -0.236, "band_gap_with_spin_orbit_eV": 0.0, "states_at_fermi_level_with_spin_orbit_per_eV_per_atom": 0.32, "dimensions_of_bonding": 3, "is_polar": false, "nearest_neighbours_Å": {"Ta–V": 2.71, "V–Ga": 2.71}, "neighbours": {"Ta": "8 V at 2.71 Å, 4 Ga at 3.02 Å and 2 Ta at 3.33 Å", "V": "4 Ta at 2.71 Å, 4 Ga at 2.71 Å and 6 V (4 at 3.02 and 2 at 3.33 Å)", "Ga": "8 V at 2.71 Å and 4 Ta at 3.02 Å"}, "shortest_distances_of_other_pairs_Å": {"Ga–Ga": 3.33}, "lowest_mixture_of_other_formulas": [{"formula": "V3Ga", "space_group": "Fm-3m", "share_of_atoms": 0.5, "formation_energy_eV_per_atom": -0.278, "structure_is_from": "our own calculations"}, {"formula": "Ta3Ga2", "space_group": "P4/mbm", "share_of_atoms": 0.312, "formation_energy_eV_per_atom": -0.364, "structure_is_from": "the Materials Project"}, {"formula": "TaV2", "space_group": "P6_3/mmc", "share_of_atoms": 0.188, "formation_energy_eV_per_atom": -0.136, "structure_is_by_analogy": true}], "energy_above_that_mixture_meV_per_atom": 42}, "notes_on_the_results": {"notes": ["The TaV₂ in the mixture lies 15 meV per atom below a measured form, which is in space group Fd-3m (COD 1527465)."]}, "run_times": {"relaxation_and_ground_state": ["The learned potential PET-OMat, first guess at the structure, which DFT may not use (4 atoms): 8 s on 4 vCPUs (AMD EPYC).", "r²SCAN single point, 17 runs: from 6 s (4 atoms, 144 k-points, spin-polarised) to 63 s (8 atoms, 720 k-points, spin-polarised) on 4 vCPUs (Intel Xeon), summing to 6.2 min.", "r²SCAN relaxation, 2 runs (4 atoms): 11 s (686 k-points, 6 steps) and 20 s (576 k-points, 5 steps) on 4 vCPUs (Intel Xeon).", "r²SCAN relaxation, 3 runs: from 8 s (4 atoms, 3,388 k-points, 5 steps) to 18 s (8 atoms, 720 k-points, spin-polarised, 4 steps) on 16 vCPUs (Intel Xeon), summing to 38 s.", "r²SCAN single point with band energies (8 atoms, 720 k-points, bands at 186 k-points, spin-polarised): 17 s on 16 vCPUs (Intel Xeon).", "r²SCAN single point with density of states (8 atoms, 245 k-points, 1,960-point k-mesh for the density of states, spin-polarised): 8 s on 16 vCPUs (Intel Xeon).", "r²SCAN+SOC single point with density of states (8 atoms, 245 k-points, 1,960-point k-mesh for the density of states): 38 s on 16 vCPUs (Intel Xeon).", "Together these used 55 vCPU-minutes."]}}